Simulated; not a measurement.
{"formula": "Mg2SnO4", "space_group": "Imma", "property": "point defect", "of": {"defect": "Mg on Sn's site"}, "method": {"name": "HSE06 supercell at one k-point, with the atoms held where r²SCAN left them after a search in PBEsol, and corrected for its size", "program": "VASP 6.6.1, with our DFT code for the band gap and the permittivities, and pydefect 0.10.1 for the correction"}, "notes": ["Charges from +4 to −2 were calculated, in a supercell of 84 atoms whose images lie 10.5 Å apart. There, at one mean-value k-point, away from Γ, VASP relaxed 24 defect structures with PBEsol, and then, with r²SCAN, the best at each charge that the defect held. A relaxation stops, often at its first step in the second functional, once it is predicted to gain under 4 meV more in the first or 8 meV in the second, and that gain is counted. One that runs out of steps may have up to 50 meV left. The size correction (after Kumagai and Oba) uses a static permittivity of 7.5 to 8.8 by axis.", "The remaining notes are on the crystal's structure and ground state.", "The gap in r²SCAN is typically 20 to 30% too narrow, by our tests."], "caution": "Some of these results are doubtful; see the notes after them.", "structure": {"cell": {"a": 6.046, "b": 6.216, "c": 8.596}, "sites": [["Mg", "4c", 0.25, 0.25, 0.25], ["Mg", "4e", 0, 0.25, 0.6371], ["Sn", "4a", 0, 0, 0], ["O", "8h", 0, 0.0181, 0.2357], ["O", "8i", 0.2334, 0.25, 0.0037]], "relaxed_in": "r²SCAN", "starting_structure": "a calculated one from the Materials Project"}, "values": {"stable_charges": null, "transition_levels": null}, "ground_state": {"method": "r²SCAN", "program": "our DFT code", "energy_above_hull_meV_per_atom": 10, "magnetic_order": "none"}, "notes_on_the_results": {"notes": ["VASP then ran HSE06 on five of the defect's structures and on the perfect cell, with the atoms held. Those are the states that were stable in r²SCAN or might become so, and the hybrid hasn't tested any other charge. The valence-band top is the perfect cell's highest level, moved by r²SCAN's step from its k-point to the true top, and the gap of 4.5 eV is HSE06's by our DFT code. These values leave out spin–orbit coupling, which hardly changes the ground state's gap.", "Its levels in HSE06 aren't settled, since not every run finished soundly.", "Counting from the valence-band top, the study from r²SCAN's energies, in the same gap, has (+1/0) at 0.73 eV; (0/−1) at 1.58 eV; (−1/−2) at 2.07 eV. Not all of that study's levels are settled.", "These further numbers aren't settled. By HSE06's own states, at +2, +1, 0 and −2, (+1/0) lies 0.95 eV above the valence-band top, and (0/−2) lies 1.75 eV above the valence-band top.", "The remaining notes are on the crystal's structure and ground state.", "The crystal lies 10 meV per atom above another structure of this formula, one from Alexandria in space group P4_122."], "on_the_method": {"known_error": "This sort of defect wasn't checked systematically, but donors' levels deeper than 0.1 eV were 0.3 eV from measured ones on average, and anion vacancies' 0.5 eV."}}, "run_times": {"this_property": ["Our DFT code, r²SCAN single point (14 atoms, 4×4×4 k-mesh): 9 s on 4 vCPUs (AMD EPYC).", "Our DFT code, HSE06 single point with band energies (14 atoms, 3×3×3 k-mesh, bands at 1 k-point): 14 s on 16 vCPUs (AMD EPYC).", "Our DFT code, r²SCAN single point with band energies (14 atoms, 5×5×5 k-mesh, bands at 4 k-points): 11 s on 4 vCPUs (AMD EPYC).", "Our DFT code, r²SCAN DFPT Γ-point phonons, permittivity and Born charges with their ground state (14 atoms, 4×4×4 k-mesh, further k-points of its own for the field's response): 23 s on 16 vCPUs (AMD EPYC).", "pydefect, finite-size charge corrections, 27 runs: 1 to 4 s each on 4 vCPUs, summing to 84 s.", "Its runs, timed or not, include those on the perfect crystal, and the semilocal search for the defect's structures."]}}